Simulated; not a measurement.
{"film": "amorphous In₂O₃", "defect": "one added H", "method": "Plane-wave PAW DFT in VASP 6.6.1, with the potentials In_d, Ga_d_GW, Zn, O and H, at 450 eV, in a periodic amorphous cell of about 72 metal atoms, made self-consistent at the one k-point (¼, ¼, ¼). Each run begins with a rough one in PBEsol, which in a charged cell gives a BRMIX warning, as it starts from neutral atoms. Every run is a single point at a structure that r²SCAN relaxed in our DFT code, in a cell that a learned potential had quenched. A defect's structure is a minimum from a search about one site. It needn't be the lowest there, nor its charge the stable one. The cell has one defect for about 100 O, and a uniform background cancels any charge. Its O are matched to the perfect film's by the least movement, which also names any vacant site, and a distance from the defect is from the nearest of that site and its H. The O K edge is the absorption of X-rays by one O's 1s electron, in the dipole approximation, as the mean of three polarisations. The cell is made self-consistent, without spin, with a whole 1s electron or half of one taken from that O and from the cell, in the meta-GGA r²SCAN or LAK. With that density held, the empty levels are found at four special k-points. A line's energy is its level, plus the cost in total energy of the whole hole in the same functional, plus one constant for each method, which puts crystalline ZnO's highest peak at 537.6 eV, the median of seven published spectra, which span 1.1 eV. Lines are Gaussians, 1 eV wide at half height, and there are no vibrations or excitations of a second electron. Everything is for 528 to 548 eV. The edge is where the cross-section first reaches 0.25 Mb, the mean energy is weighted by it, and a peak is a maximum that stands out by 3% of the highest. An initial-state shift is the depth of r²SCAN's 1s level with no hole, less the mean in the perfect cell. For that, the levels of the half of the atoms that lie furthest from the defect are aligned with the perfect cell's. The O is the hydroxyl's, or at a vacancy the one within 4 Å whose level the vacancy changes most, up or down. It's compared with the O at the same site of the perfect film. A film's spectrum would be the mean over all its O. The initial-state shifts aren't corrected for the charged defect's periodic images or background. In, Ga and Zn count as bonded to O within 2.65, 2.35 and 2.5 Å, and to H within 2.45, 2.2 and 2.25, and H to O within 1.3.", "film's_making": "The film is modelled by 7 cubic, periodic and stoichiometric cells of 180 atoms, with no surface and no hydrogen of their own. A learned potential cooled each from a melt, at 30 K/ps from 1,900 to 700 K, at no pressure. Most compositions were cooled more slowly, but those like this one then tend to crystallise. 5 more of this film's cells were dropped for beginning to crystallise. r²SCAN relaxed the cells to zero pressure, though a cube keeps a shear stress of about 1 GPa, and aged them: it put a vacancy (neutral, and +2) or a proton at each O, or a hydride beside each metal atom, relaxed, undid that and relaxed again, and kept any form that was over 0.04 eV lower with no O–O or metal–metal bond. A wider search can still find lower ones. A sputtered or ALD film isn't made so, and its structure may differ.", "known_errors": "At three sites in r²SCAN with a whole hole, a 3×3×3 mesh in place of the four k-points changed the cross-section by 1% on average, and moved the edge and peaks by at most 0.1 eV, though a faint peak can come or go. No larger cell was tried, and no second code has repeated a spectrum.", "lab_check": "Six measured peaks of crystalline β-Ga₂O₃, In₂O₃ and Mg(OH)₂ were compared with our nearest ones. On the scale that we had fixed beforehand, from the highest peaks of ZnO and MgO, r²SCAN's with a whole hole were 1.0 eV off on average, or 30% of the peaks' spacing, which misses our bar of 15%. That matched different peaks of MgO, so after seeing the spectra we set the scale here on ZnO alone. On it the miss is 0.5 eV (15%) with a whole hole in either functional, which is no fresh test. Half a hole does as well on the oxides, but gives no separate first peak in the hydroxide. The heights weren't checked, and we found no measured spectrum of a film like these or of a defect.", "series": "O K edges: added H atoms in amorphous In₂O₃", "cell": {"name": "cell 2, site 78", "atoms_with_no_defect": "In72 O108", "side_Å": 13.55, "film's_density_g/cm³": 6.77}, "charge": "+1", "hydrogen_is": "a hydroxyl", "atoms_within_4_Å_of_the_defect_or_described_below,_by_their_numbers_in_this_cell,_xyz_in_Å": "H 180: 0.00 0.00 0.00; O 78: 0.75 -0.38 -0.48; O 171: -0.82 2.01 -0.73; O 103: -1.97 -1.39 -0.13; In 28: 0.59 1.29 -2.07; In 69: -0.59 -1.92 -1.61; In 23: 1.78 -1.75 0.94; In 37: -1.20 2.13 1.32; O 179: 0.90 2.02 1.88; O 75: 0.31 -1.45 2.50; O 126: -2.28 0.38 1.92; In 38: -1.65 -1.69 1.91; O 117: -0.77 -0.17 -2.96; In 64: 2.93 1.52 0.55; O 168: 0.57 -3.31 -0.13; O 106: 2.77 -0.03 1.93; O 167: 2.35 2.10 -1.33; In 17: 1.15 0.54 3.43; In 11: -3.68 -0.09 -0.14; O 131: 3.23 -2.05 -0.49", "about_this_form": ["A wider search in r²SCAN has since found a lower form at this site and charge."], "O": "atom 78", "is": "a hydroxyl's O", "neighbours_(and_how_many_O_each_metal_has)": "In at 2.23 Å (6 O), In at 2.32 Å (6 O), In at 2.33 Å (6 O); H at 0.970 Å", "from_the_defect_Å": 0.97, "in_the_perfect_film": "In at 2.07 Å (5 O), In at 2.08 Å (6 O), In at 2.14 Å (6 O)", "moved_from_there_Å": 0.21, "initial-state_shift_in_r²SCAN_eV": 1.11, "of_which_the_change_from_the_perfect_film_eV": 1.61, "absorption_in_the_perfect_film": {"cross-section_in_Mb_at_every_0.5_eV_from_528_eV": {"r²SCAN, whole hole": "0.00 0.00 0.00 0.01 0.02 0.07 0.16 0.26 0.40 0.57 0.68 0.77 0.81 0.71 0.64 0.72 0.76 0.76 0.87 0.91 0.94 0.88 0.72 0.62 0.55 0.48 0.39 0.32 0.30 0.30 0.28 0.26 0.27 0.27 0.27 0.27 0.28 0.29 0.29 0.29 0.29", "r²SCAN, half a hole": "0.00 0.00 0.01 0.03 0.07 0.13 0.21 0.30 0.42 0.52 0.59 0.75 0.84 0.75 0.71 0.72 0.72 0.86 0.96 1.08 1.22 1.14 1.01 0.90 0.76 0.64 0.54 0.46 0.42 0.38 0.34 0.32 0.32 0.32 0.32 0.31 0.32 0.33 0.32 0.31 0.30", "LAK, whole hole": "0.00 0.00 0.00 0.01 0.03 0.08 0.16 0.26 0.39 0.54 0.65 0.74 0.80 0.73 0.68 0.73 0.73 0.74 0.86 0.88 0.90 0.85 0.69 0.59 0.53 0.46 0.39 0.33 0.31 0.31 0.28 0.27 0.27 0.27 0.27 0.27 0.27 0.28 0.28 0.28 0.28"}, "peaks_in_eV_(and_Mb)": {"r²SCAN, whole hole": "533.9 (0.81), 538.1 (0.95)", "r²SCAN, half a hole": "534.0 (0.84), 538.0 (1.22)", "LAK, whole hole": "534.0 (0.80), 535.7 (0.75), 538.1 (0.90)"}, "edge_eV": {"r²SCAN, whole hole": 531.44, "r²SCAN, half a hole": 531.23, "LAK, whole hole": 531.45}, "mean_energy_eV": {"r²SCAN, whole hole": 538.09, "r²SCAN, half a hole": 538.31, "LAK, whole hole": 538.09}}, "absorption_with_the_defect": {"cross-section_in_Mb_at_every_0.5_eV_from_528_eV": {"r²SCAN, whole hole": "0.00 0.00 0.00 0.00 0.00 0.00 0.00 0.00 0.02 0.06 0.14 0.30 0.57 0.97 1.34 1.45 1.19 0.88 0.77 0.72 0.73 0.74 0.79 0.87 0.95 0.96 0.82 0.64 0.51 0.42 0.36 0.33 0.30 0.32 0.35 0.32 0.28 0.26 0.25 0.25 0.26", "r²SCAN, half a hole": "0.00 0.00 0.00 0.00 0.00 0.00 0.00 0.01 0.03 0.07 0.14 0.24 0.38 0.56 0.78 1.03 1.15 1.10 0.96 0.85 0.81 0.84 0.91 1.04 1.22 1.28 1.16 0.96 0.74 0.58 0.50 0.43 0.42 0.47 0.47 0.39 0.33 0.31 0.30 0.30 0.30", "LAK, whole hole": "0.00 0.00 0.00 0.00 0.00 0.00 0.00 0.00 0.02 0.06 0.14 0.30 0.57 0.98 1.34 1.42 1.19 0.88 0.77 0.73 0.70 0.70 0.74 0.82 0.88 0.93 0.84 0.65 0.51 0.43 0.37 0.33 0.31 0.31 0.35 0.33 0.29 0.26 0.25 0.24 0.25"}, "peaks_in_eV_(and_Mb)": {"r²SCAN, whole hole": "535.4 (1.46), 540.3 (0.97), 544.9 (0.35)", "r²SCAN, half a hole": "536.1 (1.15), 540.4 (1.28), 544.7 (0.48)", "LAK, whole hole": "535.4 (1.43), 540.5 (0.93), 545.1 (0.35)"}, "edge_eV": {"r²SCAN, whole hole": 533.37, "r²SCAN, half a hole": 533.56, "LAK, whole hole": 533.37}, "mean_energy_eV": {"r²SCAN, whole hole": 538.92, "r²SCAN, half a hole": 539.62, "LAK, whole hole": 538.92}}, "change_from_the_perfect_film_eV": {"edge": {"r²SCAN, whole hole": 1.93, "r²SCAN, half a hole": 2.33, "LAK, whole hole": 1.92}, "mean energy": {"r²SCAN, whole hole": 0.83, "r²SCAN, half a hole": 1.31, "LAK, whole hole": 0.83}}, "run_times": ["r²SCAN ground state, with core levels and field gradients, in VASP, 2 runs (180 to 181 atoms): 587 to 918 s each on 16 vCPUs (AMD EPYC, Intel Xeon).", "r²SCAN single point with a core hole, and its absorption at that density, in VASP, 2 runs (180 to 181 atoms): 1,702 to 2,169 s each on 16 vCPUs (AMD EPYC, Intel Xeon).", "r²SCAN single point with half a core hole, and its absorption at that density, in VASP, 2 runs (180 to 181 atoms): 2,718 to 3,029 s each on 16 vCPUs (AMD EPYC, Intel Xeon).", "LAK single point with a core hole, and its absorption at that density, in VASP, 2 runs (180 to 181 atoms): 2,493 to 3,377 s each on 16 vCPUs (AMD EPYC, Intel Xeon).", "LAK ground state, with core levels and field gradients, in VASP, 2 runs (180 to 181 atoms): 774 to 884 s each on 16 vCPUs (Intel Xeon)."]}